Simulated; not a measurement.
{"formula": "Y4MnS7", "space_group": "Cm", "property": "refractive index and optical absorption", "method": {"name": "r²SCAN by independent particles, moved to HSE06's gap, without excitons, local fields, phonons or spin–orbit coupling", "program": "dft", "known_error": "We have no test on magnets, and in our tests on 54 other crystals with direct gaps over 1.2 eV, it missed the refractive index measured below the gap by 3% on average."}, "notes": ["In a magnet one shift for all transitions is crude, and those within an ion's own shell, which colour many such crystals, are missing.", "The onsets share the error of HSE06's gap. In our tests on eight chalcogenides of divalent manganese, HSE06 missed the measured gap by 0.3 eV on average, and was about 1 eV too narrow in the one oxide.", "The remaining notes are on the crystal's structure and ground state.", "r²SCAN can choose the wrong magnetic order, or give one to a crystal that really has none."], "caution": "Some of these results are doubtful; see the notes after them.", "structure": {"cell": {"a": 12.553, "b": 3.806, "c": 11.473, "beta": 105.22}, "sites": [["Y", "2a", 0, 0, 0], ["Y", "2a", 0.1179, 0, 0.4387], ["Y", "2a", 0.3073, 0, 0.2023], ["Y", "2a", 0.6929, 0, 0.7967], ["Mn", "2a", 0.8893, 0, 0.5846], ["S", "2a", 0.0368, 0, 0.7822], ["S", "2a", 0.2724, 0, 0.6525], ["S", "2a", 0.3393, 0, 0.9534], ["S", "2a", 0.5041, 0, 0.5167], ["S", "2a", 0.6602, 0, 0.0578], ["S", "2a", 0.7483, 0, 0.3667], ["S", "2a", 0.9642, 0, 0.2216]], "relaxed_in": "r²SCAN", "starting_structure": "a calculated one from the Materials Project"}, "values": {"refractive_index_at_long_wavelengths": 2.5, "electronic_permittivity": 6.25, "refractive_index_at_589_nm": 2.68, "refractive_index_at_589_nm_by_polarisation": {"perpendicular to the ab plane": 2.64, "at 4° from a": 2.68, "at 4° from b": 2.71}, "birefringence_at_long_wavelengths": 0.076, "birefringence_at_589_nm": 0.066, "abbe_number": null, "onset_of_direct_absorption_at_1_per_μm_eV": 2.61, "onset_above_band_gap_eV": 0.79, "onset_of_direct_absorption_at_10_per_μm_eV": 3.59, "direct_absorption_at_589_nm_per_μm": 0.39, "efficiency_of_an_ideal_solar_cell_0.5_μm_thick_by_direct_absorption_percent": 11.5}, "ground_state": {"method": "r²SCAN", "program": "dft", "energy_above_hull_meV_per_atom": 34, "magnetic_order": "antiferromagnetic"}, "notes_on_the_results": {"notes": ["Every transition is moved up by 0.77 eV, which makes the least direct gap 2.03 eV, as in HSE06. The band gap in HSE06 is 1.82 eV, and without phonons nothing is absorbed between the two.", "The transition across r²SCAN's least direct gap is weak: its Kane energy 2|p|²/m is 0.05 eV, as a mean over polarisations. The first transition at that point whose mean Kane energy is 1 eV or more lies 2.22 eV higher.", "Direct absorption that is under 1 per μm, but can still matter in a thick piece, begins at the least direct gap of 2.03 eV.", "Some polarisation reaches 1 per μm at 2.17 eV, and at 2.83 eV all of them do, a spread of 0.67 eV. The first polarisation lies at 52° from c and the last at 20° from c, 61° apart. In between, the strongest absorption falls back to 1.2 per μm, at 2.56 eV.", "Up to 9 eV, the mean ε₂, smoothed, has a peak of 9.5 at 5.7 eV.", "Light of 589 nm lies above the direct gap, so the index there is the real part of a complex one, which we haven't tested and which can change fast with the wavelength. The mean index rises by 0.1202 from 656 to 486 nm, for an Abbe number of 14.0, which doesn't count, since the crystal absorbs at or near those wavelengths.", "Sunlight (AM1.5G) offers 19.0 mA/cm² above the band gap of 1.82 eV, of which a film 500 nm thick on a mirror, with no reflection at its front, absorbs 8.3 by direct transitions. With only the radiative loss of a perfect absorber with that gap, a film's efficiency would be 11.5%.", "The remaining notes are on the crystal's structure and ground state.", "Without a U, the gap in r²SCAN of a compound with moments on an open d shell can be several times too narrow."]}, "run_times": {"this_property": ["HSE06 single point with band energies (24 atoms, 18 k-points, bands at 8 k-points, spin-polarised): 2.1 min on 32 vCPUs (AMD EPYC).", "r²SCAN single point with independent-particle optics, 2 runs (24 atoms, 80 k-points, spin-polarised): 2.5 min (1 k-point for the optics, 85 empty bands) and 51 min (149 empty bands) on 16 vCPUs (AMD EPYC).", "Together these used 15 vCPU-hours."]}}